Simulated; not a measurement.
{"formula": "TiV6W", "space_group": "Amm2", "property": "magnetic moments under pressure", "method": {"name": "r²SCAN, from cells of slightly less and more volume with the shape and atoms relaxed, at 0 K", "program": "dft", "known_error": "In our tests of r²SCAN on three strongly magnetic metals, the net moment's fall with pressure was within 12% of the measured one in two of them, but three times too small in YFe₂, and in 29 crystals whose d ln m/d ln V was 1 or more, another meta-GGA found no magnetic order in half, and typically differed by a factor of two in the rest."}, "notes": ["r²SCAN can give V, Cr or Mn moments that are too large, or that the real metal lacks, and may then make it far too soft. In one test, on ten metals in which a third or more of the atoms were of those elements and had at least 1 μB, three bulk moduli were 24 to 43% below the measured ones, and the rest within 18%.", "The values leave out spin–orbit coupling.", "The remaining notes are on the crystal's structure and ground state.", "r²SCAN can give a metal moments that are too large, or that the real one lacks, and can choose the wrong order."], "values": {"log_moment_slope_with_log_volume": 4.88, "hydrostatic_bulk_modulus_GPa": 157}, "structure": {"cell": {"a": 4.324, "b": 8.617, "c": 6.141}, "sites": [["Ti", "2a", 0, 0, 0], ["V", "2a", 0, 0, 0.5036], ["V", "2b", 0.5, 0, 0.2582], ["V", "4d", 0, 0.2457, 0.2535], ["V", "4e", 0.5, 0.2477, 1.0016], ["W", "2b", 0.5, 0, 0.7432]], "relaxed_in": "r²SCAN", "starting_structure": "a calculated one from the Alexandria database"}, "ground_state": {"method": "r²SCAN", "program": "dft", "energy_above_hull_meV_per_atom": 35, "magnetic_order": "antiferromagnetic"}, "notes_on_the_results": {"notes": ["With 2% less and more volume (steps of 0.02 in ln V), and the shape and atoms relaxed, in the same magnetic order, the pressure changes by +3.26 and −3.00 GPa, which is a bulk modulus of 157 GPa. Each 1% of volume changes a by 0.31%, b by 0.35% and c by 0.34%.", "The integral of the spin density's size, which is 0.77 μB per atom, changes by −9.51% when squeezed and by +9.99% when stretched, so d ln m/d ln V is 4.88."]}, "run_times": {"this_property": ["r²SCAN relaxation in a fixed cell, 8 runs (16 atoms, 384 k-points, spin-polarised): from 56 s (2 steps) to 2.0 min (4 steps) on 16 vCPUs (AMD EPYC), summing to 11 min."]}}